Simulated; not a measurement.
{"formula": "Ca3Pd5Ga2", "space_group": "P4/mbm", "property": "plasma frequency and Fermi velocity", "method": {"name": "r²SCAN", "program": "The DFT code and BoltzTraP2 26.3.1", "known_error": "In our tests on 28 metals, its plasma frequencies missed the measured ones by 13% in the median and were mostly too high, most of all in the magnets Fe and FeSn, at 1.7 and 2.6 times the measured."}, "notes": ["BoltzTraP2 interpolated the bands from 375 irreducible k-points. The sums over the Fermi surface are at 300 K, without spin–orbit coupling. The plasma frequency is Drude's, unscreened. All electrons are taken to have one mean free path λ, which isn't calculated. Correlations that make electrons heavier are left out."], "structure": {"cell": {"a": 10.073, "c": 3.792}, "sites": [["Ca", "2a", 0, 0, 0], ["Ca", "4g", 0.175, 0.675, 0], ["Pd", "2c", 0, 0.5, 0.5], ["Pd", "8j", 0.0706, 0.2209, 0.5], ["Ga", "4g", 0.3789, 0.8789, 0]], "relaxed_in": "r²SCAN", "starting_structure": "a calculated one from the Alexandria database"}, "values": {"plasma_frequency_eV": 4.62, "rms_fermi_velocity_1e5_m_per_s": 7.37, "resistivity_times_mean_free_path_1e-16_ohm_m2": 17.9, "lowest_plasma_frequency_eV": 3.05, "highest_plasma_frequency_eV": 6.74, "resistivity_times_mean_free_path_along_best_axis_1e-16_ohm_m2": 9.09, "resistivity_times_mean_free_path_along_worst_axis_1e-16_ohm_m2": 34.9}, "ground_state": {"method": "r²SCAN", "program": "dft", "energy_above_hull_meV_per_atom": 92, "magnetic_order": "none"}, "notes_on_the_results": {"notes": ["The plasma frequency is 3.05 eV in the ab plane and 6.74 along c, with a root mean square of 4.62. On their own k-mesh, these sums have 0.29 states per eV and atom at the Fermi level.", "The resistivity times λ is 34.9 × 10⁻¹⁶ Ω m² in the ab plane and 9.09 along c, with a harmonic mean of 17.9."]}, "run_times": {"this_property": ["r²SCAN single point with band energies, 7 runs (20 atoms, 112 k-points): from 21 s (bands at 33 k-points) to 67 s (bands at 320 k-points) on 16 vCPUs (Intel Xeon), summing to 5.4 min.", "BoltzTraP2, band interpolation and Boltzmann transport, 4 runs (20 atoms, 12 bands): from 8 s (33 irreducible k-points) to 11 s (160 irreducible k-points) on 4 vCPUs (AMD EPYC), summing to 37 s.", "Together these used 89 vCPU-minutes."]}}